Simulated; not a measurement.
{"formula": "BaAu5In2", "space_group": "Immm", "property": "Bader charges", "method": {"name": "r²SCAN, with Bader's analysis of the density", "program": "our DFT code", "known_error": "In our tests on over 100 crystals, our DFT code's and VASP's mean charges of an element differed by 0.01 e in the median, and by about 0.3 e at most, in perchlorates, where our DFT code's match a calculation with all the electrons."}, "notes": ["Sites are numbered by element in the order of the structure's list, and are given only where an element's atoms differ by 0.05 e or more.", "A Bader charge is not an oxidation state: in a salt it's usually smaller, and in an alloy it also counts how the atoms share the space.", "Our own script averages the atoms' charges, and gives any maximum of the density on a bond between two like atoms of a non-metal or metalloid to those atoms.", "Electrons between the atoms, as in an electride, count as an atom's unless the density has a maximum there.", "The values leave out spin–orbit coupling."], "caution": "The crystal's structure or ground state is in some doubt; see the notes after the results.", "structure": {"cell": {"a": 4.478, "b": 7.189, "c": 11.696}, "sites": [["Ba", "2a", 0, 0, 0], ["Au", "2d", 0.5, 0, 0.5], ["Au", "8l", 0, 0.1944, 0.3754], ["In", "4j", 0.5, 0, 0.2609]], "relaxed_in": "r²SCAN", "starting_structure": "a calculated one from the Alexandria database"}, "values": {"mean_charges_e": {"Ba": 1.39, "Au": -0.56, "In": 0.7}, "charges_of_unlike_sites_e": {"Au1": -0.38, "Au2": -0.6}, "mean_basin_volumes_Å3": {"Ba": 26.2, "Au": 24.5, "In": 19.7}}, "ground_state": {"method": "r²SCAN", "program": "our DFT code", "energy_above_hull_meV_per_atom": 52, "magnetic_order": "none"}, "notes_on_the_results": {"notes": ["The remaining notes are on the crystal's structure and ground state.", "The crystal lies 52 meV per atom above another structure of this formula, one built by analogy with a form of BaAu₅Ge₂, in space group Pnma."]}, "run_times": {"this_property": ["Our DFT code, r²SCAN single point with Bader charges (8 atoms, 540 k-points): 31 s on 4 vCPUs (Intel Xeon)."]}}